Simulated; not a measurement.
{"formula": "CaAgSn2Se4", "space_group": "P2/m", "property": "Mössbauer parameters", "of": {"nucleus": "119Sn"}, "method": {"name": "r²SCAN+rVV10", "program": "dft", "known_error": "In our tests its isomer shifts missed 27 measured ones by 0.12 mm/s on average, and its splittings were typically a quarter off, and too large for tin(II)."}, "notes": ["The parameters are for atoms at rest. Velocities are for the γ ray of 23.87 keV. The splitting has the sign of eQVzz, for the excited level's tabulated quadrupole moment Q of −132 mb (Stone, IAEA, INDC(NDS)-0833, 2021). A site's number counts its element's sites in the structure's order.", "The isomer shift is against CaSnO₃ or SnO₂, from the density at the nucleus by a straight line that is fitted to the measured shifts of 27 sites. How well it ranks similar crystals hasn't been tested.", "Spin–orbit coupling is left out, which can move the gradients at and beside Sn. In our tests it moved some heavy elements' by next to nothing, and Bi's in Bi₂Se₃ by over half.", "Where the asymmetry is near 1, the signs and Vzz's axis say little."], "values": {"sites": {"Sn1": {"isomer_shift_mm_per_s": 3.89, "quadrupole_splitting_mm_per_s": -0.07, "Vzz_1e21_V_per_m2": 0.76, "asymmetry": 0.81, "Vzz_axis": "at 45° to its shortest bond (to Se)"}, "Sn2": {"isomer_shift_mm_per_s": 3.02, "quadrupole_splitting_mm_per_s": -0.08, "Vzz_1e21_V_per_m2": 1.01, "asymmetry": 0.27, "Vzz_axis": "at 49° to its shortest bond (to Se)"}}, "mean_isomer_shift_mm_per_s": 3.45}, "structure": {"cell": {"a": 7.087, "b": 4.096, "c": 7.235, "beta": 109.28}, "sites": [["Ag", "1a", 0, 0, 0], ["Ca", "1e", 0.5, 0.5, 0], ["Sn", "1f", 0, 0.5, 0.5], ["Sn", "1g", 0.5, 0, 0.5], ["Se", "2m", 0.2541, 0, 0.7539], ["Se", "2n", 0.2489, 0.5, 0.2468]], "relaxed_in": "r²SCAN+rVV10", "starting_structure": "a calculated one from the Alexandria database"}, "ground_state": {"method": "r²SCAN+rVV10", "program": "dft", "energy_above_hull_meV_per_atom": 72, "magnetic_order": "none"}, "notes_on_the_results": {"notes": ["At Sn2, a coarser mesh of k-points changes the quadrupole splitting by 0.01 mm/s.", "By Löwdin's projections, Sn1's valence shell holds 1.89 s and 1.67 p electrons, of which the p orbital along the axis of Vzz holds 0.55 electrons, and the two across it 0.56 each on average; Sn2's valence shell holds 1.71 s and 1.83 p electrons, of which the p orbital along the axis of Vzz holds 0.61 electrons, and the two across it 0.61 each on average. These counts move charge from anions to cations, so they compare only between sites with like neighbours, and to about 0.03 electron. In our tests an imbalance of under 0.2 electron followed the gradient poorly. In a few test crystals an s electron was worth about +3.6 mm/s of shift, and a p electron −0.4."]}, "run_times": {"this_property": ["r²SCAN+rVV10 single point with electric field gradients, 2 runs (8 atoms): 21 s (960 k-points) and 30 s (1,920 k-points) on 16 vCPUs (AMD EPYC).", "r²SCAN+rVV10 single point (8 atoms, 420 k-points): 16 s on 16 vCPUs (AMD EPYC).", "Together these used 18 vCPU-minutes."]}}